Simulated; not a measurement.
{"formula": "KAgMgS2", "space_group": "P2/c", "property": "spin–orbit splittings at the band edges", "method": {"name": "r²SCAN with spin–orbit coupling", "program": "dft", "known_error": "In our tests on 11 semiconductors with no atom heavier than tellurium, r²SCAN's split-off energies were typically 5% under the measured ones (in Carrier and Wei, arXiv:cond-mat/0403409), while its gaps are usually too narrow, and its spin splittings have had only one test against measurement (Sakano et al., arXiv:1205.3005)."}, "notes": ["The bands, and so the gap, were made self-consistent with spin–orbit coupling, with no atom moved.", "The crystal has an inversion, which with time reversal keeps every level twofold, so no band's spins are split.", "Coordinates of k are in the reciprocal axes of the conventional cell.", "The remaining notes are on the crystal's structure and ground state.", "r²SCAN+rVV10 puts Cu's and Ag's filled d levels too high, so such a compound's gap is typically 0.6 to 1.1 eV too narrow, and can close."], "structure": {"cell": {"a": 7.188, "b": 5.886, "c": 6.139, "beta": 109.46}, "sites": [["K", "2e", 0, 0.2646, 0.25], ["Ag", "2b", 0.5, 0.5, 0], ["Mg", "2f", 0.5, 0.9982, 0.25], ["S", "4g", 0.2726, 0.1975, 0.9118]], "relaxed_in": "r²SCAN+rVV10", "starting_structure": "a calculated one from the Alexandria database"}, "values": {"r²SCAN_gap_without_the_coupling_eV": 2.66, "r²SCAN_gap_with_the_coupling_eV": 2.65, "valence_top_at": "Γ", "conduction_bottom_at": "near k = (0, 0.08, 0)", "valence_spin_splitting_meV": 0, "valence_spin_splitting_coefficient_α_eV_Å": 0, "conduction_spin_splitting_meV": 0, "conduction_spin_splitting_coefficient_α_eV_Å": 0}, "ground_state": {"method": "r²SCAN+rVV10", "program": "dft", "energy_above_hull_meV_per_atom": 34, "magnetic_order": "none"}, "notes_on_the_results": {"notes": ["Without the coupling, neither edge is a threefold level that lies clear of the other bands, so no split-off energy is given."]}, "run_times": {"this_property": ["r²SCAN single point, 2 runs (10 atoms): 12 s (40 k-points) and 24 s (160 k-points) on 4 vCPUs (Intel Xeon).", "r²SCAN single point with band energies (10 atoms, 40 k-points, bands at 106 k-points): 9 s on 16 vCPUs (Intel Xeon).", "r²SCAN single point with band energies, 2 runs (10 atoms, 40 k-points): 9 s (bands at 16 k-points) and 13 s (bands at 8 k-points) on 4 vCPUs (Intel Xeon).", "r²SCAN+SOC single point with band energies (10 atoms, 40 k-points, with a search for the band edges over many further k-points): 13 s on 16 vCPUs (Intel Xeon).", "Together these used 9.7 vCPU-minutes."]}}